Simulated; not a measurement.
{"formula": "Cs2ZnFe3F12", "space_group": "C2/m", "property": "relaxed structure and formation energy", "method": {"name": "r²SCAN+U (U = 2.5 eV on Fe)", "program": "dft", "known_error": "On oxides and halides with a U in our tests, it missed measured formation enthalpies by 0.03 eV per atom and volumes by 1% on average. Its competing phases and elements may have used any of our builds. Put on one zero, their energies agreed within 0.13 meV per atom in nine of ten, but about one magnetic run in fifty ended in another state."}, "notes": ["A learned potential took the relaxation's first steps, and DFT finished it. No distortion of lower symmetry was looked for, except any that an order of spins or orbitals brings, so the crystal may be unstable against one.", "The hull is built from a list of measured and predicted phases of these elements, in the same method. Most of those were relaxed by a learned potential and then loosely by DFT, which in a few left the potential's cell as it was.", "The energies of the metals with a U, and of O₂, F₂ and Cl₂, each have a shift that is fitted to measured formation enthalpies.", "In our tests on fluorides of Cr and Co, the method favoured the metal's higher valence by about 0.2 eV per metal atom, which bears on the energy above the hull.", "A label such as Fe1 counts that element's sites, in the structure's order.", "The formation energy is relative to bcc Cs, hcp Zn, Fe's fitted energy and F₂'s fitted energy.", "Our list of phases has no other structure of this formula, so none was compared.", "In our tests on five chlorides and bromides, the gap in r²SCAN with a U was up to 1.5 eV too narrow. We have tested no fluoride, whose gap may be several eV too narrow.", "r²SCAN+U can choose the wrong magnetic order, or give one to a crystal that really has none.", "With a U, an order of the d orbitals can distort a crystal far more than it really does."], "caution": "Some of these results are doubtful; see the notes after them.", "structure": {"cell": {"a": 12.767, "b": 7.476, "c": 7.31, "beta": 124.74}, "sites": [["Cs", "4i", 0.3715, 0, 0.6242], ["Zn", "2a", 0, 0, 0], ["Fe", "2c", 0, 0, 0.5], ["Fe", "4e", 0.25, 0.25, 0], ["F", "4i", 0.0738, 0, 0.3242], ["F", "4i", 0.3069, 0, 0.045], ["F", "8j", 0.126, 0.1976, 0.063], ["F", "8j", 0.1272, 0.2104, 0.6876]], "relaxed_in": "r²SCAN+U (U = 2.5 eV on Fe)", "before_relaxation": {"source": "a calculated one from the Alexandria database", "space_group": "R-3m", "cell": {"a": 7.527, "c": 18.255}, "sites": [["Cs", "6c", 0, 0, 0.3732], ["Zn", "3a", 0, 0, 0], ["Fe", "9d", 0.5, 0, 0.5], ["F", "18h", 0.1281, 0.8719, 0.1878], ["F", "18h", 0.1323, 0.8677, 0.9383]]}}, "values": {"formation_energy_eV_per_atom": -2.773, "energy_above_hull_meV_per_atom": 2, "band_gap_eV": 0.67, "gap_is_direct": true, "least_direct_gap_eV": 0.67, "density_g_per_cm3": 4.21, "volume_Å3_per_atom": 15.93, "magnetic_order": "ferrimagnetic", "kind_of_order_is_decided_in_this_method": false, "net_moment_μB_per_formula_unit": 4.0, "dimensions_of_bonding": 3, "is_polar": false, "nearest_neighbours_Å": {"Fe–F": 1.92, "Zn–F": 1.99, "Cs–F": 3.12}, "neighbours": {"Cs": "18 F at 3.12 to 3.82 Å", "Zn": "6 F (2 at 1.99 and 4 at 2.03 Å) [ZnF₆ octahedron, angles 87 to 93°]", "Fe1": "6 F (2 at 1.98 and 4 at 2.11 Å) [FeF₆ octahedron, angles 84 to 96°]", "Fe2": "6 F (4 at 1.92 and 2 at 1.96 Å) [FeF₆ octahedron]", "F1 and F3": "1 Fe at 1.92 to 1.98 Å, 1 Zn at 1.99 to 2.03 Å (Fe–F–Zn 134 to 138°) and 1 Cs at 3.12 to 3.20 Å", "F2": "2 Fe at 1.96 Å (144° apart) and 2 Cs at 3.38 and 3.61 Å", "F4": "2 Fe at 1.92 and 2.11 Å (134° apart) and 3 Cs (1 at 3.15, 1 at 3.72 and 1 at 3.75 Å)"}, "shortest_distances_of_other_pairs_Å": {"Zn–Fe": 3.65, "Fe–Fe": 3.71}, "lowest_mixture_of_other_formulas": [{"formula": "CsFe2F6", "space_group": "Pnma", "share_of_atoms": 0.5, "formation_energy_eV_per_atom": -2.766, "structure_is_from": "the Materials Project"}, {"formula": "CsZnFeF6", "space_group": "Imma", "share_of_atoms": 0.5, "formation_energy_eV_per_atom": -2.785, "structure_is_from": "the Materials Project"}], "energy_above_that_mixture_meV_per_atom": 2}, "notes_on_the_results": {"notes": ["The crystal's relaxation began in space group R-3m with 18 atoms in the primitive cell, and didn't keep that symmetry.", "Through its 6 F, Zn shares corners with 6 Fe. Through its 6 F, each Fe shares corners with 2 Zn and 4 Fe (Fe–F–Fe 134 to 144°). That count leaves out Cs.", "The magnetic order is undecided, since the lowest states are too close to rank with confidence.", "The gap depends on the order: in r²SCAN+U and on the same k-points, another state, with opposed spins and no net moment, has a gap that is 0.05 eV wider.", "Occupations of the d shells' natural orbitals, out of 1 for each spin, with U = 2.5 eV on Fe: Fe2, majority 0.99 × 5 and minority 0.22, 0.19, 0.09, 0.08, 0.07; Fe1, majority 1.00 × 3, 0.99 × 2 and minority 0.98, 0.10, 0.06, 0.03 × 2.", "The electrons with a U may settle in several states, and this is the lowest that a search found in this cell. The orbitals with a U have less symmetry than the starting structure, and the atoms were free to follow.", "The band gap is direct, at the zone-boundary point k = (0.5, 0.5, −0.5). Both edges of the gap belong to the minority spin. The valence bands are as high at the zone-boundary point k = (0.5, 0.5, 0), to within 0.01 eV. Here k is in the reciprocal axes of the conventional cell."]}, "run_times": {"relaxation_and_ground_state": ["The learned potential PET-OMat, first guess at the structure, which DFT may not use (18 atoms): 6 s on 4 vCPUs (AMD EPYC).", "r²SCAN+U single point, 13 runs (18 atoms): from 10 s (4×4×4 k-mesh, light settings) to 41 s (48 k-points, spin-polarised, light settings) on 4 vCPUs (Intel Xeon), summing to 6.0 min.", "r²SCAN+U single point, 20 runs (spin-polarised): from 8 s (18 atoms, 4×4×4 k-mesh, light settings) to 73 s (36 atoms, 72 k-points) on 16 vCPUs, summing to 10 min.", "r²SCAN+U search for the lowest filling of the orbitals, 3 runs (18 atoms, spin-polarised, light settings): from 43 s (12 k-points) to 8.3 min (2×2×2 k-mesh) on 4 vCPUs (Intel Xeon), summing to 15 min.", "r²SCAN+U relaxation, 10 runs (spin-polarised): from 13 s (18 atoms, 5×5×5 k-mesh, 2 steps) to 3.9 min (36 atoms, 108 k-points, 8 steps) on 16 vCPUs, summing to 13 min.", "r²SCAN+U single point with band energies, 2 runs (18 atoms, 144 k-points, spin-polarised): 38 s (bands at 45 k-points) and 44 s (bands at 262 k-points) on 16 vCPUs.", "Together these used 8.0 vCPU-hours."]}}